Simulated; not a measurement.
{"step": "H2* + Cl* → HCl* + H*", "covered_by": "Cl*, 16 in the cell, or 11.4 a nm²", "face": "Al₃Ti(110)", "about": "Part of a network of reactions for the thermal atomic layer deposition of Al3Ti on itself. The slab was cut from the crystal at rev-vdW-DF2's lattice (a = 3.833, c = 8.610 Å), and is 8.1 Å thick, with its lowest 57% of atoms held and Al outermost. In rev-vdW-DF2 it had the lowest surface energy of 23 endings of 9 low-index faces that aren't polar, each in its smallest cell, at chemical potentials midway between those of the film's equilibria with its two neighbouring solids. In rev-vdW-DF2's tests of this slab with Cl, CO and an adatom, a finer k-mesh than the energies' moved an energy of adsorption by up to 0.03 eV (1.9%), a wider cell (where the site was the same) by 0.007 eV (0.5%), and more held layers by 0.07 eV (4.5%), where the percentages are of those energies' mean size.", "method": "Plane-wave PAW DFT in our DFT code. rev-vdW-DF2 made the structures and vibrations, from starts that learned potentials proposed, and r²SCAN+rVV10, optB88-vdW and RPBE are single points on those structures. optB88-vdW is close kin to rev-vdW-DF2, so their agreement shows little. RPBE has no dispersion, so it binds large fragments too weakly, to the slab and to each other. A star marks what is adsorbed. Energies are electronic, with no zero-point energy unless they say so. PET-MAD ran with D3 dispersion. The slab is Al66Ti18, with its lowest 48 atoms held, in a cell of 1.40 nm² by 27.5 Å, with a dipole correction. Its k-mesh is 2×2 shifted for structures and 3×3 shifted for energies, which are extrapolated from a Gaussian smearing of 0.2 eV. Each energy had a search for lower electronic states. rev-vdW-DF2's also tested for a magnet, and the other methods have spin only where it found one. In a bond or a structure the slab's atoms are marked (s) and the layer's (l), and z is from the slab's highest atom under the layer alone. Atoms count as bonded within 1.22 times the sum of their covalent radii plus 0.1 Å, and hollows of different stacking aren't told apart. Wavenumbers are with the slab held still, so by the reduced mass the stretch of a bond to one of its atoms is too low, by up to about half where that atom is much the lighter. The layer is held still too, so the stretch of a heavy atom's bond to one of its light atoms can be several times too low. The layer's copies are spectators, and whatever the equation names is added to them. Every structure has that same count, which stay whole on the slab but are arranged anew, and its energy is taken against the layer alone, as its own search arranged it, which needn't be the lowest way. What is added can squeeze the spectators into the rest of a small cell, which can cost more than on a wide face at this coverage. Only a metal atom that is added, bare or in a complex, may bond to spectators, and not if one of its ligands is their like. Any other bond to one counts as another species, and so as another step. Whether such a layer would form, or last at a process's temperature, isn't tested here. Each reactant and product is at its lowest found, in a cell of its own with the whole layer. But H2* was sought by landing the free molecule, so a lower form may lie behind a barrier. A path may pass through such a form, and the values still count from the given one.", "the_layer_alone_in_rev-vdW-DF2": {"copies_by_their_bonds": {"Cl to 2 Al": 8, "Cl to 1 Al": 3, "Cl to 2 Al and 1 Ti": 3, "Cl to 3 Al and 1 Ti": 2}, "it_rebuilds_the_face": "It moves atoms of the slab by up to about 1.7 Å."}, "search": "The learned potential PET-MAD began 18 scans and 40 guesses with the bonds half made, tried tops in 112 further arrangements of the spectators, and refined the lowest. Another search began from a low pose of H2* that DFT had relaxed. DFT tried only the lowest few paths, and a lower one may exist. Moves between sites, of the spectators too, are taken to be faster than the step.", "known_errors": ["Against 15 barriers of small molecules on Ru, Rh, Ir and NiAl, derived from measurements (three are those of functionals that match molecular beams, one of them RPBE), the mean absolute error was 0.41 eV (46% of the mean size) in rev-vdW-DF2, 0.50 (55%) in r²SCAN+rVV10, 0.35 (39%) in optB88-vdW and 0.16 (18%) in RPBE. On average rev-vdW-DF2 put the 7 from the gas 0.56 eV (77%) too low, the 5 splittings on the surface 0.29 eV (31%) too low and the 3 recombinations 0.28 eV (22%) too high. In rev-vdW-DF2, 29 differences between them of over 0.2 eV (0.87 on average) were 58% off, and 86% had the right sign. So rev-vdW-DF2 missed our pass mark (0.2 eV and 25%, with differences under 50% off and 85% right in sign). RPBE met it. Trends between faces are barely tested. No measured case had a halogen, a precursor or a large ligand, or was on Mo or a silicide.", "That check is of clean faces. Among spectators only two values were checked, water's binding among O on Ru and CO's barrier to burning among O on Rh (with 0.44 of a layer, against the measured 0.5), and the mean absolute error was 0.18 eV (20% of the mean size) in rev-vdW-DF2, 0.33 (37%) in r²SCAN+rVV10, 0.18 (21%) in optB88-vdW and 0.27 (30%) in RPBE. These are too few for a pass.", "A lower arrangement may exist. A fragment that is no step's reactant has seldom had such a start.", "Of 161 random states and tops on covered faces, a search twice as long from another seed found one lower by over 0.1 eV for 29 (18%), by 1.12 eV at most, and only a higher one for 25. It found one for 1 of the 2 that had none.", "In 14 random cases with no spin in the narrower cells, VASP's r²SCAN+rVV10 gave the saddles' heights over their two ends within 0.008 eV of this program's on average (1.0% of their mean size), and 0.04 eV at worst."], "outcome": "The top is a saddle that was converged on DFT's forces, with a negative curvature along its mode. DFT relaxations from its two sides gave the structures before and after it. Those could stop at 0.05 eV/Å, so either may be a shelf and no true minimum.", "top_above_the_reactants_eV": {"covered": {"rev-vdW-DF2": 2.57, "r²SCAN+rVV10": 2.49, "optB88-vdW": 2.9, "RPBE": 2.82, "range": "0.41 eV, 15% of their mean size (0.41 eV without RPBE)"}, "clean": {"rev-vdW-DF2": 1.28, "r²SCAN+rVV10": 1.31, "optB88-vdW": 1.38, "RPBE": 1.41}}, "top_above_the_products_eV": {"covered": {"rev-vdW-DF2": 2.33, "r²SCAN+rVV10": 2.31, "optB88-vdW": 2.63, "RPBE": 2.91, "range": "0.60 eV, 24% of their mean size (0.32 eV without RPBE)"}, "clean": {"rev-vdW-DF2": 0.2, "r²SCAN+rVV10": 0.22, "optB88-vdW": 0.23, "RPBE": 0.31}}, "reaction_energy_eV": {"covered": {"rev-vdW-DF2": 0.24, "r²SCAN+rVV10": 0.17, "optB88-vdW": 0.27, "RPBE": -0.09, "range": "0.36 eV, 187% of their mean size (0.10 eV without RPBE)", "signs": "differ, but only by RPBE's"}, "clean": {"rev-vdW-DF2": 1.07, "r²SCAN+rVV10": 1.09, "optB88-vdW": 1.15, "RPBE": 1.1}}, "rates": {"about": "By transition-state theory, at kT/h over the highest in free energy of the top and the two sides, with no tunnelling, diffusion or count of equivalent paths. Where two fragments meet, a constant is per site, and is to be multiplied by both coverages. The adsorbate's atoms vibrate harmonically on a rigid slab, with imaginary modes and those under 50 cm⁻¹ raised to that, which understates the entropy of what is loosely bound. They leave out the layer's own vibrations and the entropy of its arrangements.", "°C": [200, 300, 400], "forward": {"rev-vdW-DF2_zero_point_change_to_the_top_eV": 0.03, "rev-vdW-DF2_prefactor_over_the_top_at_300_°C_per_s": "1.0e+10", "log10_rate_constant_per_s": {"rev-vdW-DF2": [-17.5, -12.8, -9.6], "r²SCAN+rVV10": [-16.6, -12.1, -9.0], "optB88-vdW": [-21.0, -15.7, -12.1], "RPBE": [-20.1, -15.0, -11.5], "range": [4.4, 3.6, 3.1], "range_without_RPBE": [4.4, 3.6, 3.1]}}, "backward": {"rev-vdW-DF2_zero_point_change_to_the_top_eV": -0.05, "rev-vdW-DF2_prefactor_over_the_top_at_300_°C_per_s": "2.5e+11", "log10_rate_constant_per_s": {"rev-vdW-DF2": [-12.9, -8.6, -5.7], "r²SCAN+rVV10": [-12.7, -8.5, -5.6], "optB88-vdW": [-16.1, -11.3, -7.9], "RPBE": [-19.0, -13.7, -10.0], "range": [6.3, 5.2, 4.4], "range_without_RPBE": [3.4, 2.8, 2.3]}}}, "in_rev-vdW-DF2": {"apart": {"H2*": "it lies clear of the slab", "Cl*": "Cl to 2 Al", "HCl*": "it lies clear of the slab", "H*": "H to 2 Al and 1 Ti"}, "along_the_path": {"before": {"eV_against_the_top_on_the_structures_mesh": -1.38, "parting_H1–H2_Å": 0.75, "forming_H2–Cl3_Å": 4.87, "bonded": "Cl to 1 Al"}, "top": {"eV_against_the_top_on_the_structures_mesh": 0.0, "parting_H1–H2_Å": 1.16, "forming_H2–Cl3_Å": 1.43, "bonded": "H to 1 Al; Cl to 1 Al"}, "after": {"eV_against_the_top_on_the_structures_mesh": -0.48, "parting_H1–H2_Å": 3.4, "forming_H2–Cl3_Å": 1.3, "bonded": "H to 2 Al"}}, "at_the_top": {"bonds_to_the_slab_Å": {"H1–Al(s)": [1.66], "Cl3–Al(s)": [2.69]}, "own_bonds_Å": {"H2–Cl3": 1.43}, "bader_charge_e": -0.78, "bader_charges_e": {"H1": -0.65, "H2": 0.31, "Cl3": -0.45}, "work_function_eV": {"the_layer_alone": 5.42, "with_it": 5.43}, "wavenumbers_cm-1": "142i 135 149 265 660 734 929 1244 1750", "to_the_nearest_spectators_Å": ["H1–Cl(l) 2.52", "Cl3–Cl(l) 3.23", "Cl3–Cl(l) 3.23"], "structure_Å": "H1 0.00 0.00 -0.18; H2 0.43 -0.61 0.71; Cl3 0.99 -1.65 1.50; Al(s) 0.75 1.30 -0.90; Al(s) 1.09 -2.91 -0.88; Cl(l) -2.45 0.54 0.02; Cl(l) 3.82 -1.20 0.02; Cl(l) -2.01 -2.80 1.17"}}, "doubts": ["Some of these results are doubtful; see the notes after them."], "notes_on_the_results": {"doubts": ["H2*, with the layer, moves an atom of the slab by about 1.67 Å, so it doesn't simply lie on the face as that was cut.", "In rev-vdW-DF2 1 of 5 starts of H2* didn't stay as they were. The lowest of those moved an atom of the surface by 2.7 Å, 0.44 eV below the given state, which may be short-lived.", "Cl*, with the layer, moves an atom of the slab by about 2.17 Å, so it doesn't simply lie on the face as that was cut.", "In rev-vdW-DF2 1 of 4 starts of Cl* didn't stay as they were. The lowest of those moved an atom of the surface by 2.4 Å, 0.10 eV above the given state.", "HCl*, with the layer, moves an atom of the slab by about 2.25 Å, so it doesn't simply lie on the face as that was cut.", "In rev-vdW-DF2 3 of 4 starts of HCl* didn't stay as they were. The lowest of those moved an atom of the surface by 2.6 Å, 1.30 eV below the given state, which may be short-lived.", "H*, with the layer, moves an atom of the slab by about 2.02 Å, so it doesn't simply lie on the face as that was cut.", "In rev-vdW-DF2 1 of 5 starts of H* didn't stay as they were. The lowest of those moved an atom of the surface by 2.5 Å, 0.20 eV below the given state, which may be short-lived.", "The top, with the layer, moves an atom of the slab by about 2.11 Å, so it doesn't simply lie on the face as that was cut."]}, "run_times": ["a search for a fragment's layers with the learned potential PET-MAD (108 atoms): 3,457 s on 16 vCPUs (AMD EPYC).", "anneals by molecular dynamics, and relaxations with a learned potential, and not DFT (100 atoms): 93 s on one shared H100.", "relaxations with a learned potential, and not DFT (100 atoms): 4 s on one shared H100.", "rev-vdW-DF2 relaxation of a slab in our DFT code, 5 runs (100 atoms): 70 to 140 s each on 16 vCPUs (AMD EPYC, Intel Xeon).", "rev-vdW-DF2 single point on a slab in our DFT code, with a search for lower electronic states, 4 runs (100 to 103 atoms): 23 to 270 s each on 16 vCPUs (AMD EPYC).", "a search for a fragment's poses with the learned potential PET-MAD (86 atoms): 191 s on 16 vCPUs (Intel Xeon).", "a search for a step's saddles with the learned potential PET-MAD, 3 runs (87 to 103 atoms): 2,341 to 2,730 s each on 16 vCPUs (AMD EPYC, Intel Xeon).", "a search for a fragment's poses among spectators with the learned potential PET-MAD (102 atoms): 2,158 s on 16 vCPUs (Intel Xeon).", "rev-vdW-DF2 search for a saddle and its ends in our DFT code, with the learned potential PET-MAD choosing the steps, 2 runs (103 atoms): 1,185 to 7,002 s each on 16 vCPUs (AMD EPYC, Intel Xeon).", "r²SCAN+rVV10 single point on a slab in our DFT code, with a search for lower electronic states, 2 runs (100 to 103 atoms): 119 to 456 s each on 16 vCPUs (AMD EPYC, Intel Xeon).", "optB88-vdW single point on a slab in our DFT code, with a search for lower electronic states, 2 runs (100 to 103 atoms): 50 to 103 s each on 16 vCPUs (AMD EPYC, Intel Xeon).", "RPBE single point on a slab in our DFT code, with a search for lower electronic states, 2 runs (100 to 103 atoms): 47 to 61 s each on 16 vCPUs (Intel Xeon).", "rev-vdW-DF2 relaxation of a held top in our DFT code, with the learned potential PET-MAD choosing the steps (103 atoms): 275 s on 16 vCPUs (Intel Xeon).", "rev-vdW-DF2 force constants of an adsorbate by finite differences in our DFT code (103 atoms): 238 s on 16 vCPUs (AMD EPYC)."]}